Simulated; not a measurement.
{"material": "amorphous In₉₁Sn₉ oxide", "family": "amorphous oxide semiconductors", "design": {"base": "In", "second": "Sn", "second_percent": 9, "third": null, "third_percent": 0, "fourth": null, "fourth_percent": 0}, "nominal_atomic_percent": {"In": 35.76, "O": 60.71, "Sn": 3.54}, "method": "One cell of this glass, which learned potentials quenched from the melt and DFT then relaxed. One cell's values scatter about the glass's. Springs kept the hot anions from pairing. So fast a quench leaves more disorder than a real glass has, and the composition may really crystallise or unmix. VASP then calculated the cells in r²SCAN+rVV10 at one k-point, without spin. A cell counts as relaxed if no force is over 0.15 eV/Å. A learned potential proposes how the ions follow a strain or a field, and directions in which it slides are pinned. That can leave one cell's modulus a fifth too high. The moduli are Voigt's averages, an upper bound. Neighbours are counted within 1.32 times the cation's usual distance to its three nearest anions, and their means are over the cations. The mean bond length averages each kind of bond's median. The formation energy is from the elements' crystals and molecules, whose runs had their own cutoff and k-meshes, with no correction. The electrons' responses are plain r²SCAN's. ε∞ is from our DFT code, by perturbation theory on a 3×3×3 mesh, with the cells as VASP had relaxed them. The ions' part of κ is VASP's, with Born charges from a finite field at one k-point. The spectrum is VASP's, of independent electrons on a 3×3×3 mesh, with the empty bands raised by HSE06's shift. Tauc's line is fitted where α is 30,000 to 200,000 per cm, and no gap is given where it ends well below the cells' lowest transitions. The index is at 633 nm, from our DFT code's ε∞, with that spectrum's dispersion.", "check_against_measurements": {"summary": "Against measurements on dense films and bulk glasses of oxides and oxynitrides, this method's mean error, and its root-mean-square error in a change, were: density 1% low and 5% (45 cases); Young's modulus 18% low and 21% (29 cases); index 1% high and 3% (34 cases); dielectric constant κ 3% low and 37% (76 cases); Tauc gap 13% low and 23% (31 cases, and 1 with no value). Over amorphous materials of all sorts, they were 1% high and 2% for 50 bond lengths, and 1% high and 13% for 53 coordination numbers. No formation energy or thermal conductivity was compared. Those cases had ε∞ from VASP's finite field at one k-point, so the index and κ with our DFT code's ε∞ haven't been compared with measurements.", "properties": {"density": {"bar": "met", "least_change_taken_as_resolved": "12%"}, "Young's modulus": {"bar": "missed, with an error in a change of 21% (23% among films), against a bar of 11% and 64% for predicting no change", "least_change_taken_as_resolved": "26%"}, "refractive index": {"bar": "missed, with an error in a change of 4.1% among films, against a bar of 3.5% and 19% for predicting no change", "least_change_taken_as_resolved": "7%"}, "dielectric constant κ": {"bar": "missed, with an error in a change of 37% (45% among films), against a bar of 15% and 90% for predicting no change", "least_change_taken_as_resolved": "57%"}, "mean bond length": {"bar": "missed, with an error in a change of 2.7% among films, against a bar of 2% and 22% for predicting no change", "least_change_taken_as_resolved": "4%"}, "mean coordination number": {"bar": "missed, with an error in a change of 13% (15% among films), against a bar of 10% and 69% for predicting no change", "least_change_taken_as_resolved": "17%"}}}, "atoms_in_the_cell": {"In": 36, "O": 60, "Sn": 3}, "density_g_per_cm3": 6.958, "youngs_modulus_gpa": 124.174, "mean_coordination": 5.641, "mean_bond_length_angstrom": 2.159, "formation_energy_ev_per_atom": -1.792, "static_dielectric_constant": 15.21, "refractive_index": 2.23, "bulk_modulus_gpa": 135.056, "shear_modulus_gpa": 46.101, "electronic_dielectric_constant": 4.595, "hse06_gap_between_levels_at_gamma_ev": 2.087, "failures": [], "structure_from_the_learned_potential": {"cubic_cell_side_angstrom": 10.93, "positions_angstrom": {"In": [[8.273, 5.545, 0.189], [1.475, 5.898, 2.596], [9.623, 2.707, 8.201], [7.268, 0.456, 9.205], [9.495, 7.824, 4.529], [10.22, 2.802, 0.883], [0.894, 5.01, 5.947], [0.601, 0.335, 9.712], [9.344, 1.022, 4.325], [2.9, 9.352, 1.198], [6.438, 2.498, 3.927], [6.132, 4.181, 8.568], [9.481, 10.429, 7.024], [4.208, 0.956, 10.772], [7.649, 10.622, 1.461], [7.133, 2.664, 0.555], [6.149, 7.789, 10.047], [3.158, 6.652, 10.461], [0.991, 8.005, 7.374], [9.204, 8.432, 9.62], [0.185, 5.62, 10.24], [5.435, 5.201, 1.683], [4.689, 10.623, 3.62], [2.459, 3.601, 0.675], [2.692, 3.487, 8.254], [6.952, 7.927, 2.77], [3.452, 3.507, 4.526], [9.038, 6.189, 7.521], [1.548, 1.228, 2.567], [3.643, 9.788, 8.55], [4.912, 1.082, 6.771], [1.318, 9.411, 4.269], [1.281, 1.151, 6.485], [3.789, 7.328, 4.45], [4.054, 6.733, 7.537], [6.607, 5.738, 5.131]], "O": [[10.09, 1.418, 6.258], [0.278, 7.656, 3.257], [10.438, 2.265, 3.022], [5.493, 6.527, 3.363], [1.629, 7.539, 0.932], [8.387, 5.965, 3.939], [9.849, 6.945, 0.483], [7.931, 6.706, 9.39], [7.32, 10.887, 7.036], [7.517, 9.493, 10.34], [7.449, 8.2, 4.883], [2.678, 7.918, 8.651], [10.648, 7.056, 8.782], [10.212, 4.441, 7.23], [0.512, 10.026, 7.748], [9.675, 4.068, 10.09], [7.516, 2.576, 8.837], [2.683, 5.584, 4.284], [5.428, 8.563, 8.162], [8.282, 3.052, 4.742], [4.311, 8.344, 10.917], [10.561, 9.6, 10.672], [2.042, 3.117, 6.038], [3.695, 2.827, 10.166], [4.911, 5.976, 9.252], [5.153, 0.367, 8.82], [6.74, 6.792, 1.002], [7.512, 0.732, 3.395], [2.451, 5.473, 7.238], [4.668, 1.576, 4.656], [5.954, 9.639, 2.283], [5.408, 4.125, 4.769], [2.596, 10.537, 10.247], [4.661, 3.131, 7.485], [0.972, 10.06, 2.172], [3.302, 8.957, 3.285], [0.598, 4.608, 1.196], [8.495, 8.504, 7.449], [1.698, 0.495, 4.522], [1.046, 1.76, 0.495], [0.173, 4.899, 4.019], [2.257, 8.223, 5.723], [6.224, 0.841, 0.249], [7.211, 5.296, 7.07], [2.067, 4.927, 9.827], [5.116, 10.053, 5.631], [0.933, 2.131, 8.468], [6.5, 4.429, 10.69], [5.235, 7.178, 5.95], [3.014, 0.355, 7.252], [3.428, 5.463, 1.302], [10.547, 6.913, 6.097], [8.743, 1.346, 0.648], [5.795, 3.208, 2.087], [3.554, 0.381, 1.846], [9.456, 0.639, 8.898], [2.577, 3.037, 2.705], [10.095, 9.873, 4.942], [8.844, 8.956, 2.289], [8.618, 4.076, 1.728]], "Sn": [[6.579, 9.02, 6.531], [10.708, 8.548, 1.452], [9.371, 4.187, 3.582]]}}, "structure_relaxed_by_dft": {"cubic_cell_side_angstrom": 10.915, "positions_angstrom": {"In": [[8.248, 5.536, 0.179], [1.473, 5.881, 2.591], [9.616, 2.697, 8.163], [7.267, 0.484, 9.199], [9.486, 7.816, 4.51], [10.202, 2.797, 0.866], [0.9, 5.012, 5.929], [0.603, 0.33, 9.7], [9.335, 1.02, 4.321], [2.89, 9.344, 1.189], [6.427, 2.499, 3.969], [6.129, 4.165, 8.561], [9.468, 10.412, 7.014], [4.205, 0.954, 10.747], [7.635, 10.6, 1.455], [7.112, 2.658, 0.649], [6.143, 7.788, 10.037], [3.151, 6.646, 10.446], [0.995, 7.989, 7.37], [9.191, 8.434, 9.599], [0.183, 5.615, 10.223], [5.407, 5.204, 1.683], [4.661, 10.617, 3.617], [2.448, 3.594, 0.664], [2.69, 3.485, 8.241], [6.937, 7.911, 2.767], [3.446, 3.499, 4.518], [9.03, 6.179, 7.511], [1.544, 1.225, 2.557], [3.632, 9.773, 8.527], [4.931, 1.081, 6.768], [1.32, 9.396, 4.265], [1.288, 1.148, 6.475], [3.789, 7.321, 4.447], [4.059, 6.72, 7.53], [6.602, 5.731, 5.126]], "O": [[10.082, 1.418, 6.25], [0.285, 7.641, 3.254], [10.422, 2.258, 3.011], [5.475, 6.515, 3.362], [1.618, 7.525, 0.912], [8.378, 5.951, 3.927], [9.826, 6.935, 0.486], [7.915, 6.702, 9.371], [7.31, 10.88, 7.003], [7.505, 9.492, 10.334], [7.445, 8.192, 4.876], [2.675, 7.902, 8.646], [10.637, 7.048, 8.771], [10.205, 4.44, 7.21], [0.522, 10.014, 7.733], [9.653, 4.064, 10.06], [7.518, 2.571, 8.731], [2.677, 5.576, 4.278], [5.423, 8.553, 8.154], [8.279, 3.053, 4.763], [4.311, 8.334, 10.913], [10.557, 9.582, 10.654], [2.03, 3.116, 6.024], [3.688, 2.822, 10.143], [4.906, 5.958, 9.251], [5.154, 0.358, 8.816], [6.727, 6.784, 0.999], [7.509, 0.761, 3.371], [2.456, 5.464, 7.226], [4.655, 1.572, 4.66], [5.946, 9.63, 2.296], [5.396, 4.123, 4.802], [2.59, 10.515, 10.23], [4.655, 3.111, 7.489], [0.962, 10.054, 2.164], [3.287, 8.942, 3.278], [0.583, 4.597, 1.189], [8.484, 8.491, 7.438], [1.711, 0.495, 4.512], [1.05, 1.757, 0.484], [0.173, 4.888, 4.006], [2.269, 8.215, 5.727], [6.215, 0.849, 0.256], [7.198, 5.299, 7.067], [2.062, 4.92, 9.81], [5.109, 10.034, 5.615], [0.933, 2.125, 8.458], [6.486, 4.392, 10.684], [5.24, 7.173, 5.943], [3.027, 0.355, 7.226], [3.405, 5.457, 1.303], [10.537, 6.907, 6.082], [8.731, 1.337, 0.647], [5.764, 3.222, 2.14], [3.548, 0.389, 1.842], [9.444, 0.621, 8.888], [2.569, 3.036, 2.697], [10.085, 9.865, 4.931], [8.836, 8.94, 2.294], [8.591, 4.069, 1.727]], "Sn": [[6.566, 9.001, 6.52], [10.696, 8.531, 1.446], [9.359, 4.173, 3.574]]}}, "run_times": ["melt and quench on the learned potential PET-MAD-S 1.6, 3 runs (102 atoms): 4,280 to 5,942 s each on 16 vCPUs (AMD EPYC, Intel Xeon).", "r²SCAN response to a field in our DFT code, 4 runs (99 to 102 atoms): 28 to 35 s each on one H100."]}